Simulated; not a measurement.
{"formula": "Sr5Al2F16", "space_group": "Ccce", "property": "band gap under pressure", "method": {"name": "r²SCAN, from cells of slightly less and more volume with the shape and atoms relaxed, at 0 K", "program": "dft", "known_error": "In our tests of r²SCAN on nine mostly stiff crystals without moments, the gap's dE/d ln V was on average 1.0 eV from the measured one and its dE/dP 7 meV per GPa, though a soft crystal's error per GPa can be many times that."}, "notes": ["The remaining notes are on the crystal's structure and ground state.", "The gap of a halide in r²SCAN is typically 25 to 35% too narrow, by our tests."], "caution": "Some of these results are doubtful; see the notes after them.", "structure": {"origin_choice": 2, "cell": {"a": 7.457, "b": 12.487, "c": 14.084}, "sites": [["Sr", "4a", 0, 0.25, 0.25], ["Sr", "8g", 0, 0.25, 0.5332], ["Sr", "8h", 0.25, 0, 0.1221], ["Al", "8h", 0.25, 0, 0.3711], ["F", "16i", 0.0494, 0.0838, 0.8715], ["F", "16i", 0.1479, 0.081, 0.4623], ["F", "16i", 0.164, 0.0841, 0.2792], ["F", "16i", 0.1907, 0.1979, 0.1038]], "relaxed_in": "r²SCAN", "starting_structure": "a measured one from the Crystallography Open Database"}, "values": {"gap_slope_with_pressure_meV_per_GPa": 78.3, "gap_slope_with_log_volume_eV": -5.37, "least_direct_gap_slope_with_log_volume_eV": -5.37, "hydrostatic_bulk_modulus_GPa": 68.5}, "ground_state": {"method": "r²SCAN", "program": "dft", "energy_above_hull_meV_per_atom": 0, "band_gap_eV": 7.93, "magnetic_order": "none"}, "notes_on_the_results": {"notes": ["With 2% less and more volume (steps of 0.02 in ln V), and the shape and atoms relaxed, the pressure changes by +1.43 and −1.31 GPa, which is a bulk modulus of 68.5 GPa. Each 1% of volume changes a by 0.41%, b by 0.20% and c by 0.39%.", "The r²SCAN gap changes by +107 meV when squeezed and by −108 meV when stretched, so dE/d ln V is −5.37 eV and dE/dP is 78.3 meV per GPa.", "The gap stays direct, so the least direct gap has nearly the same slope.", "Its elastic constants didn't settle whether the structure is mechanically stable, and these results are for it with its symmetry kept."]}, "run_times": {"this_property": ["r²SCAN relaxation in a fixed cell, 6 runs (46 atoms, 75 k-points): from 29 s (2 steps) to 64 s (4 steps) on 16 vCPUs (AMD EPYC), summing to 4.5 min.", "r²SCAN single point with band energies, 3 runs (46 atoms, 18 k-points, bands at 12 k-points): 17 to 22 s each on 16 vCPUs (AMD EPYC), summing to 57 s.", "Together these used 88 vCPU-minutes."]}}